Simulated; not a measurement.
{"formula": "YAgSe2", "space_group": "P2_12_12_1", "property": "lattice thermal conductivity", "of": {"temperature_K": 600}, "method": {"name": "the phonons' Boltzmann equation with three-phonon, four-phonon and isotope scattering, and wave-like tunnelling between branches, on forces from r²SCAN", "program": "The DFT code, phono3py 4.13 and FourPhonon 1.3, with our own scripts for the force constants", "known_error": "In our tests near 300 K, some in PBEsol, crystals that were too anharmonic for this method or had imaginary modes came out at 0.3 to 4 times the measured value."}, "notes": ["The crystal is taken as perfectly ordered, and any mixing of its elements on one kind of site, as in a solid solution, would usually lower the conductivity, and greatly if their masses differ widely.", "An element's sites are numbered in the order in which the structure lists them.", "Wavevectors q are in the reciprocal axes of the conventional cell.", "The remaining notes are on the crystal's structure and ground state.", "A real form can lie above another if it is made at high pressure or temperature. DFT can also misrank two forms, as r²SCAN puts rutile above anatase, and hcp Co above bcc.", "r²SCAN puts Cu's and Ag's filled d levels too high, so such a compound's gap is typically 0.6 to 1.1 eV too narrow, and can close."], "caution": "Some of these results are doubtful; see the notes after them.", "values": {"conductivity_W_per_m_K": null}, "structure": {"cell": {"a": 4.243, "b": 6.821, "c": 13.787}, "sites": [["Ag", "4a", 0.005, 0.2051, 0.3743], ["Y", "4a", 0.2302, 0.7055, 0.3725], ["Se", "4a", 0.2305, 0.5905, 0.7262], ["Se", "4a", 0.2349, 0.991, 0.5258]], "relaxed_in": "r²SCAN", "starting_structure": "a calculated one from the Materials Project"}, "ground_state": {"method": "r²SCAN", "program": "dft", "energy_above_hull_meV_per_atom": 10, "magnetic_order": "none"}, "notes_on_the_results": {"notes": ["The conductivity isn't settled, since in displacements as large as thermal motion's at 600 K the cubic forces are 32.6% of the harmonic ones, and we trust force constants of the lattice at rest only up to 30%. The fitted force constants give no imaginary phonon.", "Its phonons' widths are on average 13.5% of their frequencies, where we trust this perturbation theory only up to 8%. The solution itself came to 0.57 W/(m K), as a mean over directions. That and the figures below may be far off, and count as no values. In our tests, crystals that were too anharmonic mostly came out at 0.4 to 0.9 times their measured conductivities, but CuI at 4 times. The force constants were fitted to the forces in 86 randomly displaced supercells, with Born charges found by perturbation theory with r²SCAN.", "By direction, the solution came to 0.56 W/(m K) along a, 0.52 along b and 0.64 along c.", "The heat capacity is 1.65 MJ/(m³ K). In displacements as large as classical thermal motion's, the cubic forces are 33% of the harmonic ones. The strongest bonds set that figure, which says little of a loosely held atom. Over all the modes, most of which carry little heat, the phonons' widths are on average 13.5% of their frequencies. Four-phonon collisions make 26% of the scattering of those that carry the heat.", "Half of the heat is carried by phonons below 22 cm⁻¹, and nine tenths below 129, in a spectrum that reaches 229. Half is carried by free paths of over 10 nm, in modes that hold 0.28% of the heat capacity. Half is carried by phonons that are faster than 1.7 km/s, and half by those that live longer than 6.0 ps. These medians follow whichever modes still carry the heat, so more scattering can raise them.", "By frequency, in steps of 20 cm⁻¹ from zero, the shares of the heat are 40, 30, 8, 5, 4, 3, 2, 2, 2 and 3%, with 3% above 200. By branch, counted from the lowest at each wavevector, the first 6 carry 29, 22, 12, 6, 3 and 2%, and the other 42 together 27%.", "These are the 8 modes with the largest shares of the heat on this mesh of 585 wavevectors, each with its number of equivalent wavevectors, its frequency, speed and lifetime, and their joint share: branch 3 at q = (0, 0, 1/5), ×2, 19 cm⁻¹, 3.9 km/s, 12 ps, 3.8%; branch 1 at q = (1/13, 0, 0), ×2, 11 cm⁻¹, 1.9 km/s, 35 ps, 3.6%; branch 1 at q = (1/13, 0, 1/5), ×4, 14 cm⁻¹, 1.8 km/s, 24 ps, 3.5%; branch 3 at q = (1/13, 0, 0), ×2, 21 cm⁻¹, 3.3 km/s, 11 ps, 3.4%; branch 1 at q = (0, 0, 1/5), ×2, 10 cm⁻¹, 2.0 km/s, 35 ps, 3.1%; branch 2 at q = (1/13, 0, 0), ×2, 13 cm⁻¹, 2.1 km/s, 25 ps, 3.1%; branch 1 at q = (0, 1/9, 0), ×2, 11 cm⁻¹, 1.9 km/s, 34 ps, 3.0%; branch 1 at q = (1/13, 1/9, 1/5), ×8, 18 cm⁻¹, 1.7 km/s, 12 ps, 2.7%. The modes nearest Γ also stand for the longer waves that the mesh misses, so their shares, and those of the lowest frequencies, depend on the mesh. The four-phonon rates are sampled at random, so the lifetime and share of a mode that is scattered mostly that way can be far off.", "It would be 18% higher without four-phonon scattering, the same with one isotope of each element, and the same by relaxation times. Tunnelling between modes gives 55% of it, or 0.31 W/(m K), which is left out of the shares of the heat above. Our own correction for the longest sound waves, which phono3py's mesh samples poorly, gives 8% of the conductivity. In grains of 100 nm, whose walls scatter every phonon, it is 0.53 W/(m K), or 93% as much. That includes 0.31 W/(m K) of tunnelling, which was calculated again with the walls' scattering added to the modes' widths. Of the heat in those grains, tunnelling aside, half is carried below 27 cm⁻¹ and nine tenths below 147, and the lowest three branches carry 55%. With tunnelling, the conductivity within such a grain is 0.50 W/(m K) along a, 0.48 along b and 0.59 along c. Tunnelling isn't calculated again for the mean values without four-phonon scattering and with one isotope of each element, but is held at 0.31 W/(m K).", "By the fitted force constants, the lowest optical mode at Γ is 27 cm⁻¹, with 81% of its kinetic energy on Ag and 16% on Se (15% on Se1); and the lowest mode of the waves that double the cell, at q = (0, 0, 1/2), is 23 cm⁻¹, with 54% of its kinetic energy on Ag, 31% on Se (19% on Se1 and 12% on Se2) and 15% on Y. Under 40 cm⁻¹ the fit can be off by tens of cm⁻¹, and can hide a weak instability. A mode can be low because its atoms are heavy, so these shares needn't show which atom is held most loosely.", "At 600 K its phonons are strongly damped. Heat then also shifts their frequencies, which is left out, and can change the value by a third or more.", "A separate calculation of its harmonic spectrum, by frozen waves, found no imaginary mode at its own wavevectors.", "The remaining notes are on the crystal's structure and ground state.", "The crystal lies 10 meV per atom above another structure of this formula, one built by analogy with a form of YAgTe₂, in space group P-42_1m."]}, "run_times": {"this_property": ["Drawing of randomly displaced supercells: 2 s on 4 vCPUs (AMD EPYC).", "r²SCAN single point, 90 runs: from 13 s (80 atoms, 2 k-points) to 60 s (80 atoms, 16 k-points) on 16 vCPUs (AMD EPYC), summing to 43 min.", "r²SCAN DFPT permittivity and Born charges with their ground state (16 atoms, 48 k-points, further k-points of its own for the field's response): 81 s on 16 vCPUs (AMD EPYC).", "phono3py and FourPhonon, phonon Boltzmann transport with three-phonon scattering and randomly sampled four-phonon processes, after a fit of force constants to given forces (16 atoms, 585 three-phonon q-points): 4.8 min on 16 vCPUs (AMD EPYC).", "Together these used 13 vCPU-hours."]}}